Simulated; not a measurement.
{"fragment": "cyclo[CCHCHCHCH]", "formula": "C5H4", "face": "RuAl(100)", "about": "Part of a network of reactions for the thermal atomic layer deposition of RuAl on itself. The slab was cut from the crystal at rev-vdW-DF2's lattice (a = 2.993 Å), and is 8.8 Å thick, with its lowest 57% of atoms held and Al outermost. In rev-vdW-DF2 it had the lowest surface energy of 8 endings of 5 low-index faces that aren't polar, each in its smallest cell, at chemical potentials midway between those of the film's equilibria with its two neighbouring solids. In rev-vdW-DF2's tests of this slab with Cl, CO and an adatom, a finer k-mesh than the energies' moved an energy of adsorption by up to 0.02 eV (0.9%), a wider cell (where the site was the same) by 0.02 eV (0.9%), and more held layers by 0.02 eV (1.2%), where the percentages are of those energies' mean size.", "method": "Plane-wave PAW DFT. rev-vdW-DF2 made the structures and vibrations, from starts that learned potentials proposed, and r²SCAN+rVV10, optB88-vdW and RPBE are single points on those structures. optB88-vdW is close kin to rev-vdW-DF2, so their agreement shows little, and RPBE has no dispersion, so it binds large fragments too weakly. A star marks what is adsorbed. Each fragment is alone in its cell on a clean face, where a film that grows is crowded and rough. Energies are electronic, with no zero-point energy unless they say so. The slab is Al48Ru36, with its lowest 48 atoms held, in a cell of 1.07 nm² by 25 Å, with a dipole correction. Its k-mesh is 2×2 shifted for structures and 3×3 for energies, which are extrapolated from a Gaussian smearing of 0.2 eV. Each energy had a search for lower electronic states. rev-vdW-DF2's also tested for a magnet, and the other methods have spin only where it found one. Free molecules and solids were relaxed in rev-vdW-DF2 too, in cells and meshes of their own, and each method has one cutoff for them and the slab. Atoms count as bonded within 1.22 times the sum of their covalent radii plus 0.1 Å, and hollows of different stacking aren't told apart. Wavenumbers are with the slab held still, so by the reduced mass the stretch of a bond to one of its atoms is too low, by up to about half where that atom is much the lighter.", "search": "The learned potential PET-MAD relaxed 112 starts, which were made by docking it at random sites. It then tried 96 changes to the lowest. Another learned potential relaxed 144 more starts. DFT relaxed 3 of the proposed structures.", "known_errors": ["Against 9 binding energies of H, O and small molecules on Ru, Rh and Ir, derived from measurements, the mean absolute error was 0.33 eV (29% of the mean size) in rev-vdW-DF2, 0.49 (43%) in r²SCAN+rVV10, 0.33 (29%) in optB88-vdW and 0.29 (25%) in RPBE. In rev-vdW-DF2, all of them were too strong. RPBE's error is mostly that of NH₃ and two alkanes, which it binds too weakly or not at all. In rev-vdW-DF2, 7 differences between them of over 0.2 eV (0.61 on average) were 25% off, and 100% had the right sign. So rev-vdW-DF2 missed our pass mark (0.2 eV and 25%, with differences under 50% off and 85% right in sign). Trends between faces are barely tested. No measured case had a halogen, a precursor or a large ligand, or was on Mo or a compound.", "A random 75 early fragments were searched again, about three times as hard and from another seed. In rev-vdW-DF2 that found a state over 0.1 eV lower (3% of a mean formation energy) in 6 of them, by at most 0.8 eV. The larger ones among them had had about 50 to 65 starts on PET-MAD, where later ones have 112."], "first_starts_that_became_something_else_on_PET-MAD": {"cyclo[CCHCCHCH]* + H*": 1}, "formation_energy_eV": {"reaction": "5 CH4(g) → cyclo[CCHCHCHCH]* + 8 H2(g)", "rev-vdW-DF2": 5.32, "r²SCAN+rVV10": 6.23, "optB88-vdW": 5.23, "RPBE": 6.59, "range": "1.36 eV, 23% of their mean size (1.00 eV without RPBE)", "signs": "agree"}, "in_rev-vdW-DF2": {"bonded": "C to 1 Al (×3)", "bonds_to_the_slab_Å": {"C1–Al(s)": [2.02], "C2–Al(s)": [2.3], "C8–Al(s)": [2.3]}, "own_bonds_Å": {"C1–C2": 1.44, "C2–H3": 1.1, "C2–C4": 1.44, "C4–H5": 1.09, "C4–C6": 1.4, "C6–H7": 1.09, "C1–C8": 1.44, "C6–C8": 1.44, "C8–H9": 1.1}, "bader_charge_e": -1.53, "bader_charges_e": {"C1": -0.61, "C2": -0.38, "H3": 0.02, "C4": -0.12, "H5": 0.03, "C6": -0.12, "H7": 0.03, "C8": -0.38, "H9": 0.01}, "work_function_eV": {"clean": 3.36, "with_it": 3.67}, "largest_move_of_a_slab_atom_Å": 0.2, "poses_and_their_eV_above_it_on_the_structures_mesh": [["C to 1 Al (×3)", 0.0], ["C to 2 Al and 1 Ru; C to 1 Al (×2)", 0.56]], "structure_Å": "C1 0.00 0.00 1.90; C2 0.96 1.03 2.20; H3 2.03 0.84 2.36; C4 0.27 2.20 2.67; H5 0.74 3.12 3.02; C6 -1.10 1.93 2.67; H7 -1.88 2.60 3.03; C8 -1.28 0.58 2.21; H9 -2.19 -0.01 2.37; Al(s) 0.22 -1.08 0.20; Al(s) 1.78 1.39 0.09; Al(s) -2.18 0.60 0.09"}, "run_times": ["a search for a fragment's poses with the learned potential PET-MAD (93 atoms): 578 s on 16 vCPUs (AMD EPYC).", "relaxations with a learned potential, and not DFT (93 atoms): 22 s on one shared H100.", "rev-vdW-DF2 relaxation of a slab, 4 runs (84 to 93 atoms): 28 to 113 s each on 16 vCPUs (AMD EPYC, Intel Xeon).", "rev-vdW-DF2 single point on a slab, with a search for lower electronic states, 3 runs (84 to 93 atoms): 19 to 233 s each on 16 vCPUs (AMD EPYC).", "r²SCAN+rVV10 single point on a slab, with a search for lower electronic states, 2 runs (84 to 93 atoms): 89 to 150 s each on 16 vCPUs (AMD EPYC).", "optB88-vdW single point on a slab, with a search for lower electronic states, 2 runs (84 to 93 atoms): 42 to 76 s each on 16 vCPUs (AMD EPYC).", "RPBE single point on a slab, with a search for lower electronic states, 2 runs (84 to 93 atoms): 21 to 51 s each on 16 vCPUs (AMD EPYC).", "rev-vdW-DF2 force constants of an adsorbate by finite differences in the DFT code, 2 runs (93 atoms): 374 to 454 s each on 16 vCPUs (AMD EPYC)."]}